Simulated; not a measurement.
{"formula": "SrY3Co", "space_group": "Pm-3m", "property": "Bader charges", "method": {"name": "r²SCAN, with Bader's analysis of the density", "program": "our DFT code", "known_error": "In our tests on over 100 crystals, our DFT code's and VASP's mean charges of an element differed by 0.01 e in the median, and by about 0.3 e at most, in perchlorates, where our DFT code's match a calculation with all the electrons."}, "notes": ["A Bader charge is not an oxidation state: in a salt it's usually smaller, and in an alloy it also counts how the atoms share the space.", "Our own script averages the atoms' charges, and gives any maximum of the density on a bond between two like atoms of a non-metal or metalloid to those atoms.", "Electrons between the atoms, as in an electride, count as an atom's unless the density has a maximum there.", "The remaining notes are on the crystal's structure and ground state.", "r²SCAN puts the magnetic metals Cr, Fe and Co too low in energy beside many of their compounds, so one that has been made can seem unstable, most of all where that element is among its competing phases.", "r²SCAN can give a metal moments that are too large, or that the real one lacks, and can choose the wrong order."], "values": {"mean_charges_e": {"Sr": 0.96, "Y": 0.77, "Co": -3.25}, "mean_basin_volumes_Å3": {"Sr": 26.2, "Y": 29.4, "Co": 44.5}}, "structure": {"cell": {"a": 5.417}, "sites": [["Sr", "1a", 0, 0, 0], ["Y", "3c", 0, 0.5, 0.5], ["Co", "1b", 0.5, 0.5, 0.5]], "relaxed_in": "r²SCAN", "starting_structure": "a calculated one from the Alexandria database"}, "ground_state": {"method": "r²SCAN", "program": "our DFT code", "energy_above_hull_meV_per_atom": 97, "magnetic_order": "antiferromagnetic"}, "run_times": {"this_property": ["Our DFT code, r²SCAN single point with Bader charges, 2 runs (10 atoms, 7×7×7 k-mesh, spin-polarised): 56 to 63 s each on 4 vCPUs (Intel Xeon)."]}}